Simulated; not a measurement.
{"formula": "RbLi2AsI6", "space_group": "R-3", "property": "refractive index and optical absorption", "method": {"name": "r²SCAN+rVV10 by independent particles, moved to HSE06's gap, without excitons, local fields, phonons or spin–orbit coupling", "program": "dft", "known_error": "In our tests on 54 crystals with direct gaps over 1.2 eV, it missed the refractive index measured below the gap by 3% on average, while Abbe numbers were about a quarter too high, and absorption near the edge was often only half the measured."}, "notes": ["If p, d or f levels of I form a band edge, spin–orbit coupling mixes them, which can brighten a weak or forbidden transition, though not one that parity forbids.", "The onsets share the error of HSE06's gap. In our tests on 150 semiconductors to which it gave 1 to 4 eV, HSE06 missed the measured gap by 0.3 eV on average, and was up to about 1 eV too narrow in ionic ones.", "Coordinates of k are in the reciprocal axes of the conventional cell.", "The remaining notes are on the crystal's structure and ground state.", "The gap of a halide in r²SCAN+rVV10 is typically 25 to 35% too narrow, by our tests.", "With spin–orbit coupling a gap in r²SCAN+rVV10 is usually too narrow, so it needn't be nearer the real one than the gap without."], "caution": "Some of these results are doubtful; see the notes after them.", "values": {"refractive_index_at_long_wavelengths": 2.22, "electronic_permittivity": 4.93, "refractive_index_at_589_nm": 2.42, "refractive_index_at_589_nm_by_polarisation": {"across c": 2.46, "along c": 2.34}, "birefringence_at_long_wavelengths": 0.079, "birefringence_at_589_nm": 0.126, "abbe_number": 7.1, "onset_of_direct_absorption_at_1_per_μm_eV": 3.4, "onset_above_band_gap_eV": 0.05, "onset_of_direct_absorption_at_10_per_μm_eV": 3.41, "direct_absorption_at_589_nm_per_μm": 0, "efficiency_of_an_ideal_solar_cell_0.5_μm_thick_by_direct_absorption_percent": 1.7}, "structure": {"cell": {"a": 7.29, "c": 25.491}, "sites": [["Rb", "3a", 0, 0, 0], ["Li", "6c", 0, 0, 0.1666], ["As", "3b", 0, 0, 0.5], ["I", "18f", 0.0096, 0.3269, 0.4351]], "relaxed_in": "r²SCAN+rVV10", "starting_structure": "a calculated one from the Alexandria database"}, "ground_state": {"method": "r²SCAN+rVV10", "program": "dft", "energy_above_hull_meV_per_atom": 39, "magnetic_order": "none"}, "notes_on_the_results": {"notes": ["Every transition is moved up by 0.50 eV, which makes the least direct gap 3.40 eV, as in HSE06. The band gap in HSE06 is 3.35 eV, and without phonons nothing is absorbed between the two.", "The transition across r²SCAN+rVV10's least direct gap, at a point near k = (0.18, 0.07, 1.04), is weak: its Kane energy 2|p|²/m is 0.73 eV, as a mean over polarisations (1.1 across c and 0.09 along c). The first transition at that point whose mean Kane energy is 1 eV or more lies 0.11 eV higher. But absorption is strong just above that gap, so the transition across the least direct gap doesn't describe the edge.", "Up to 10 eV, the mean ε₂, smoothed by 0.1 eV, has peaks of 12 at 3.6 eV, 13 at 4.3 eV and 6.1 at 7.9 eV.", "Spin–orbit coupling, which is left out, narrows the least direct gap by 0.23 eV, and may move the onsets by as much."]}, "run_times": {"this_property": ["HSE06 single point with band energies (10 atoms, 25 k-points, bands at 5 k-points): 31 s on 16 vCPUs (Intel Xeon).", "r²SCAN+rVV10 single point with independent-particle optics (10 atoms, 50 k-points, 132 bands, k·p interpolation between the k-points): 94 s on 4 vCPUs (Intel Xeon).", "r²SCAN+rVV10 single point with independent-particle optics (10 atoms, 50 k-points, 1 k-point for the optics, 26 empty bands): 39 s on 4 vCPUs (Intel Xeon).", "Together these used 17 vCPU-minutes."]}}